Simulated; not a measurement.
{"formula": "RbPdCr2O8", "space_group": "P-3", "property": "refractive index and optical absorption", "method": {"name": "r²SCAN by independent particles, moved to HSE06's gap, without excitons, local fields, phonons or spin–orbit coupling", "program": "dft", "known_error": "We have no test on magnets, and in our tests on 54 other crystals with direct gaps over 1.2 eV, it missed the refractive index measured below the gap by 3% on average."}, "notes": ["The onsets share the error of HSE06's gap. In our one test on a magnet of a 4d or 5d metal HSE06's gap was about 2 eV wider than the measured one, and in 44 magnetic insulators of 3d metals it missed by 0.7 eV on average.", "The remaining notes are on the crystal's structure and ground state.", "r²SCAN can choose the wrong magnetic order, or give one to a crystal that really has none."], "caution": "Some of these results are doubtful; see the notes after them.", "values": {"refractive_index_at_long_wavelengths": 2.34, "electronic_permittivity": 5.46, "refractive_index_at_589_nm": 2.74, "refractive_index_at_589_nm_by_polarisation": {"across c": 2.99, "along c": 2.38}, "birefringence_at_long_wavelengths": 0.222, "birefringence_at_589_nm": 1.43, "abbe_number": null, "onset_of_direct_absorption_at_1_per_μm_eV": 1.79, "onset_above_band_gap_eV": 0.08, "onset_of_direct_absorption_at_10_per_μm_eV": 2.1, "direct_absorption_at_589_nm_per_μm": 11, "efficiency_of_an_ideal_solar_cell_0.5_μm_thick_by_direct_absorption_percent": 22.1}, "structure": {"cell": {"a": 5.108, "c": 8.039}, "sites": [["Rb", "1a", 0, 0, 0], ["Pd", "1b", 0, 0, 0.5], ["Cr", "2d", "1/3", "2/3", 0.2838], ["O", "2d", "1/3", "2/3", 0.0845], ["O", "6g", 0.0448, 0.3385, 0.3465]], "relaxed_in": "r²SCAN", "starting_structure": "a calculated one from the Alexandria database"}, "ground_state": {"method": "r²SCAN", "program": "dft", "energy_above_hull_meV_per_atom": 20, "magnetic_order": "antiferromagnetic"}, "notes_on_the_results": {"notes": ["Every transition is moved up by 1.13 eV, which makes the least direct gap 1.79 eV, as in HSE06. The band gap in HSE06 is 1.71 eV, and without phonons nothing is absorbed between the two.", "The transition across r²SCAN's least direct gap is weak: its Kane energy 2|p|²/m is 0.01 eV, as a mean over polarisations (0.02 across c and 0.00 along c). No transition at that point up to 3.0 eV higher has a mean Kane energy of 1 eV.", "Some polarisation reaches 1 per μm at 1.79 eV, but from 2.52 to 2.71 eV none does, and only at 2.97 eV do they all. By axis, it is first reached at 1.79 eV across c and 2.96 eV along c. In between, the strongest absorption falls back to 0.00 per μm, at 2.59 eV.", "Up to 9 eV, the mean ε₂, smoothed by 0.1 eV, has 5 peaks, of which the lowest in energy and the most prominent are 2.2 at 2.1 eV, 4.8 at 3.2 eV, 6.4 at 4.9 eV and 5.4 at 5.9 eV.", "Light of 589 nm lies above the direct gap, so the index there is the real part of a complex one, which we haven't tested and which can change fast with the wavelength. The mean index doesn't rise from 656 nm to 486, where it is 2.61 and 2.49, so it has no Abbe number.", "The mean indices, the absorption, its onsets and the efficiency are from n and k averaged over the three principal polarisations, whose permittivities are the eigenvalues of the complex tensor. The electronic permittivity is the mean of those eigenvalues in the static limit, and so needn't be the mean index squared. At 589 nm the three polarisations have indices of 2.21, 2.37 and 3.62, and coefficients 4πk/λ of 5.6, 0.10 and 26 per μm. The calculated state has less symmetry than the space group, so the principal polarisations aren't those that the space group singles out, and this spectrum is that of one domain. A figure across c is from ε averaged over that plane. The onsets that are given for single polarisations are for linear ones, which needn't be these. Where the polarisations differ much, a real film or powder can be far from their mean, depending on its grains' size and orientation.", "Sunlight (AM1.5G) offers 22.3 mA/cm² above the band gap of 1.71 eV, of which a film 500 nm thick on a mirror, with no reflection at its front, absorbs 17.1 by direct transitions. With only the radiative loss of a perfect absorber with that gap, a film's efficiency would be 22.1%. That is as uncertain as the absorption near the edge.", "The shift exceeds the gap that it corrects, so the strength of the absorption near the edge is uncertain. Where that absorption is strong, the index is uncertain too, even at long wavelengths. In a magnet one shift for all transitions is crude, and those within an ion's own shell, which colour many such crystals, are missing. Its magnetic order, with its orbitals, has less symmetry than the given structure, and so adds to any difference between polarisations. Domains, or warmth, would average that part out.", "The order of its spins splits polarisations that the given structure makes alike, so the spread of the onsets is unsure, and the birefringence may owe something to that order.", "HSE06 can hold up moments and open a false gap in a compound of a 4d or 5d metal that is really a metal, as many ruthenates and molybdates are.", "The remaining notes are on the crystal's structure and ground state.", "A distortion to a lower symmetry strains the crystal by up to 2.0% and shifts atoms by up to 0.08 Å, which is averaged out in the structure that is given.", "Without a U, the gap in r²SCAN of a compound with moments on an open d shell can be several times too narrow."]}, "run_times": {"this_property": ["HSE06 single point with band energies (24 atoms, 24 k-points, bands at 7 k-points, spin-polarised): 61 s on 16 vCPUs (Intel Xeon).", "r²SCAN single point with independent-particle optics (24 atoms, 120 k-points, 60-point k-mesh for the optics, 209 bands, k·p interpolation between the k-points, spin-polarised): 97 s on 16 vCPUs (Intel Xeon).", "r²SCAN single point with independent-particle optics (24 atoms, 120 k-points, 1 k-point for the optics, 62 empty bands, spin-polarised): 70 s on 16 vCPUs (Intel Xeon).", "Together these used 61 vCPU-minutes."]}}